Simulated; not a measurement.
{"fragment": "CH3CHOH", "formula": "C2H5O", "covered_by": "CH2CHCHCH2*, 2 in the cell, or 2.0 a nm²", "face": "Ru(0001)", "about": "Part of a network of reactions for the thermal atomic layer deposition of Ru on itself. The slab was cut from the crystal at rev-vdW-DF2's lattice (a = 2.711, c = 4.276 Å), and is 6.4 Å thick, with its lowest 50% of atoms held. In rev-vdW-DF2's tests of this slab with Cl, CO and an adatom, a finer k-mesh than the energies' moved an energy of adsorption by up to 0.01 eV (0.5%), a wider cell (where the site was the same) by 0.01 eV (0.6%), and more held layers by 0.07 eV (3.3%), where the percentages are of those energies' mean size.", "method": "Plane-wave PAW DFT in our DFT code. rev-vdW-DF2 made the structures and vibrations, from starts that learned potentials proposed, and r²SCAN+rVV10, optB88-vdW and RPBE are single points on those structures. optB88-vdW is close kin to rev-vdW-DF2, so their agreement shows little. RPBE has no dispersion, so it binds large fragments too weakly, to the slab and to each other. A star marks what is adsorbed. Energies are electronic, with no zero-point energy unless they say so. PET-MAD ran with D3 dispersion. The slab is Ru64, with its lowest 32 atoms held, in a cell of 1.02 nm² by 22.5 Å, with a dipole correction. Its k-mesh is 2×2 shifted for structures and 3×3 shifted for energies, which are extrapolated from a Gaussian smearing of 0.2 eV. Each energy had a search for lower electronic states. rev-vdW-DF2's also tested for a magnet, and the other methods have spin only where it found one. In a bond or a structure the slab's atoms are marked (s) and the layer's (l), and z is from the slab's highest atom under the layer alone. Atoms count as bonded within 1.22 times the sum of their covalent radii plus 0.1 Å, and hollows of different stacking aren't told apart. Wavenumbers are with the slab held still, so by the reduced mass the stretch of a bond to one of its atoms is too low, by up to about half where that atom is much the lighter. The layer is held still too, so the stretch of a heavy atom's bond to one of its light atoms can be several times too low. The layer's copies are spectators, and whatever the equation names is added to them. Every structure has that same count, which stay whole on the slab but are arranged anew, and its energy is taken against the layer alone, as its own search arranged it, which needn't be the lowest way. What is added can squeeze the spectators into the rest of a small cell, which can cost more than on a wide face at this coverage. Only a metal atom that is added, bare or in a complex, may bond to spectators, and not if one of its ligands is their like. Any other bond to one counts as another species, and so as another step. Whether such a layer would form, or last at a process's temperature, isn't tested here.", "the_layer_alone_in_rev-vdW-DF2": {"copies_by_their_bonds": {"C to 1 Ru (×2); C to 2 Ru; C to 3 Ru": 2}}, "known_errors": ["Against 9 binding energies of H, O and small molecules on Ru, Rh and Ir, derived from measurements, the mean absolute error was 0.33 eV (29% of the mean size) in rev-vdW-DF2, 0.49 (43%) in r²SCAN+rVV10, 0.33 (29%) in optB88-vdW and 0.29 (25%) in RPBE. In rev-vdW-DF2, all of them were too strong. RPBE's error is mostly that of NH₃ and two alkanes, which it binds too weakly or not at all. In rev-vdW-DF2, 7 differences between them of over 0.2 eV (0.61 on average) were 25% off, and 100% had the right sign. So rev-vdW-DF2 missed our pass mark (0.2 eV and 25%, with differences under 50% off and 85% right in sign). Trends between faces are barely tested. No measured case had a halogen, a precursor or a large ligand, or was on Mo or a compound.", "That check is of clean faces. Among spectators only two values were checked, water's binding among O on Ru and CO's barrier to burning among O on Rh (with 0.44 of a layer, against the measured 0.5), and the mean absolute error was 0.18 eV (20% of the mean size) in rev-vdW-DF2, 0.33 (37%) in r²SCAN+rVV10, 0.18 (21%) in optB88-vdW and 0.27 (30%) in RPBE. These are too few for a pass.", "A lower arrangement may exist. A fragment that is no step's reactant has seldom had such a start.", "Of 161 random states and tops on covered faces, a search twice as long from another seed found one lower by over 0.1 eV for 29 (18%), by 1.12 eV at most, and only a higher one for 25. It found one for 1 of the 2 that had none.", "In 14 random cases with no spin in the narrower cells, VASP's r²SCAN+rVV10 gave the saddles' heights over their two ends within 0.008 eV of this program's on average (1.0% of their mean size), and 0.04 eV at worst."], "search": "The learned potential PET-MAD relaxed 72 starts, and then 32 changes to the lowest. Some were set aside, as it bonded to a spectator (4 starts); it broke up (2 starts). Another learned potential relaxed the lowest again. DFT relaxed 5 of the proposed structures.", "reaction": "2 CH4(g) + H2O(g) → CH3CHOH* + 2.5 H2(g)", "its_energy_eV": {"covered": {"rev-vdW-DF2": 1.4, "r²SCAN+rVV10": 1.46, "optB88-vdW": 1.33, "RPBE": 2.77, "range": "1.44 eV, 83% of their mean size (0.13 eV without RPBE)", "signs": "agree"}, "clean": {"rev-vdW-DF2": 1.23, "r²SCAN+rVV10": 1.24, "optB88-vdW": 1.26, "RPBE": 2.47}}, "rise_from_the_clean_face_eV": {"rev-vdW-DF2": 0.17, "r²SCAN+rVV10": 0.22, "optB88-vdW": 0.08, "RPBE": 0.31, "range": "0.23 eV, 118% of their mean size (0.14 eV without RPBE)", "signs": "agree"}, "in_rev-vdW-DF2": {"bonded": "C to 1 Ru; O to 1 Ru", "bonded_on_the_clean_face": "C to 2 Ru; H to 1 Ru; O to 1 Ru", "bonds_to_the_slab_Å": {"C5–Ru(s)": [2.14], "O7–Ru(s)": [2.24]}, "own_bonds_Å": {"C1–H2": 1.11, "C1–H3": 1.1, "C1–H4": 1.1, "C1–C5": 1.51, "C5–H6": 1.1, "C5–O7": 1.49, "O7–H8": 0.98}, "bader_charge_e": -0.27, "bader_charges_e": {"C1": 0.01, "H2": -0.01, "H3": -0.01, "H4": 0.01, "C5": 0.2, "H6": -0.01, "O7": -1.02, "H8": 0.56}, "work_function_eV": {"the_layer_alone": 3.98, "with_it": 3.8}, "wavenumbers_cm-1": "84 127 151 220 246 309 404 474 526 733 903 977 1012 1105 1201 1303 1341 1413 1416 2875 2906 2934 2996 3498", "to_the_nearest_spectators_Å": ["O7–H(l) 2.27", "H8–C(l) 2.37"], "structure_Å": "C1 0.00 0.00 3.01; H2 -0.31 0.27 4.03; H3 0.76 0.72 2.66; H4 0.49 -0.99 3.04; C5 -1.19 -0.04 2.07; H6 -1.95 -0.73 2.47; O7 -1.88 1.28 2.12; H8 -1.18 1.97 2.23; Ru(s) -0.90 -0.57 0.01; Ru(s) -2.26 1.69 -0.05; H(l) -4.08 1.62 2.57; C(l) -0.95 4.33 2.17"}, "run_times": ["a search for a fragment's layers with the learned potential PET-MAD (124 atoms): 1,649 s on 16 vCPUs (AMD EPYC).", "anneals by molecular dynamics, and relaxations with a learned potential, and not DFT (84 atoms): 85 s on one shared H100.", "relaxations with a learned potential, and not DFT, 2 runs (84 to 92 atoms): 1 s each on one shared H100.", "rev-vdW-DF2 relaxation of a slab in our DFT code, 9 runs (84 to 92 atoms): 66 to 359 s each on 16 vCPUs (AMD EPYC, Intel Xeon).", "rev-vdW-DF2 single point on a slab in our DFT code, with a search for lower electronic states, 5 runs (84 to 92 atoms): 41 to 842 s each on 16 vCPUs (AMD EPYC, Intel Xeon).", "a search for a fragment's poses with the learned potential PET-MAD (72 atoms): 508 s on 16 vCPUs (AMD EPYC).", "a search for a fragment's poses among spectators with the learned potential PET-MAD (92 atoms): 486 s on 16 vCPUs (AMD EPYC).", "r²SCAN+rVV10 single point on a slab in our DFT code, with a search for lower electronic states, 2 runs (84 to 92 atoms): 165 to 284 s each on 16 vCPUs (AMD EPYC, Intel Xeon).", "optB88-vdW single point on a slab in our DFT code, with a search for lower electronic states, 2 runs (84 to 92 atoms): 76 to 77 s each on 16 vCPUs (AMD EPYC).", "RPBE single point on a slab in our DFT code, with a search for lower electronic states, 2 runs (84 to 92 atoms): 58 to 71 s each on 16 vCPUs (Intel Xeon).", "rev-vdW-DF2 force constants of an adsorbate by finite differences in our DFT code, 2 runs (92 atoms): 364 to 710 s each on 16 vCPUs (Intel Xeon)."]}